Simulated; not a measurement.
{"step": "Ru(C2H5)Cp(CO)2* + H* → RuCp(CO)2* + C2H6*", "covered_by": "H*, 16 in the cell, or 10.1 a nm²", "abbreviations": {"Cp": "cyclopentadienyl, C5H5"}, "face": "Ru(0001)", "about": "Part of a network of reactions for the thermal atomic layer deposition of Ru on itself. The slab was cut from the crystal at rev-vdW-DF2's lattice (a = 2.711, c = 4.276 Å), and is 6.4 Å thick, with its lowest 50% of atoms held. In rev-vdW-DF2's tests of this slab with Cl, CO and an adatom, a finer k-mesh than the energies' moved an energy of adsorption by up to 0.01 eV (0.5%), a wider cell (where the site was the same) by 0.01 eV (0.6%), and more held layers by 0.07 eV (3.3%), where the percentages are of those energies' mean size.", "method": "Plane-wave PAW DFT in our DFT code. rev-vdW-DF2 made the structures and vibrations, from starts that learned potentials proposed, and r²SCAN+rVV10, optB88-vdW and RPBE are single points on those structures. optB88-vdW is close kin to rev-vdW-DF2, so their agreement shows little. RPBE has no dispersion, so it binds large fragments too weakly, to the slab and to each other. A star marks what is adsorbed. Energies are electronic, with no zero-point energy unless they say so. PET-MAD ran with D3 dispersion. The slab is Ru100, with its lowest 50 atoms held, in a cell of 1.59 nm² by 25 Å, with a dipole correction. Its k-mesh is 2×2 shifted for structures and 3×3 shifted for energies, which are extrapolated from a Gaussian smearing of 0.2 eV. Each energy had a search for lower electronic states. rev-vdW-DF2's also tested for a magnet, and the other methods have spin only where it found one. In a bond or a structure the slab's atoms are marked (s) and the layer's (l), and z is from the slab's highest atom under the layer alone. Atoms count as bonded within 1.22 times the sum of their covalent radii plus 0.1 Å, and hollows of different stacking aren't told apart. Wavenumbers are with the slab held still, so by the reduced mass the stretch of a bond to one of its atoms is too low, by up to about half where that atom is much the lighter. The layer is held still too, so the stretch of a heavy atom's bond to one of its light atoms can be several times too low. The layer's copies are spectators, and whatever the equation names is added to them. Every structure has that same count, which stay whole on the slab but are arranged anew, and its energy is taken against the layer alone, as its own search arranged it, which needn't be the lowest way. What is added can squeeze the spectators into the rest of a small cell, which can cost more than on a wide face at this coverage. Only a metal atom that is added, bare or in a complex, may bond to spectators, and not if one of its ligands is their like. Any other bond to one counts as another species, and so as another step. Whether such a layer would form, or last at a process's temperature, isn't tested here. Each reactant and product is at its lowest found, in a cell of its own with the whole layer. But Ru(C2H5)Cp(CO)2* was sought by landing the free molecule, so a lower form may lie behind a barrier. A path may pass through such a form, and the values still count from the given one.", "the_layer_alone_in_rev-vdW-DF2": {"copies_by_their_bonds": {"H to 3 Ru": 16}}, "search": "The learned potential PET-MAD began 18 scans and 40 guesses with the bonds half made, tried tops in 64 further arrangements of the spectators, and refined the lowest. DFT tried 3 of its lowest paths, and a lower one may exist. Moves between sites, of the spectators too, are taken to be faster than the step.", "known_errors": ["Against 15 barriers of small molecules on Ru, Rh, Ir and NiAl, derived from measurements (three are those of functionals that match molecular beams, one of them RPBE), the mean absolute error was 0.41 eV (46% of the mean size) in rev-vdW-DF2, 0.50 (55%) in r²SCAN+rVV10, 0.35 (39%) in optB88-vdW and 0.16 (18%) in RPBE. On average rev-vdW-DF2 put the 7 from the gas 0.56 eV (77%) too low, the 5 splittings on the surface 0.29 eV (31%) too low and the 3 recombinations 0.28 eV (22%) too high. In rev-vdW-DF2, 29 differences between them of over 0.2 eV (0.87 on average) were 58% off, and 86% had the right sign. So rev-vdW-DF2 missed our pass mark (0.2 eV and 25%, with differences under 50% off and 85% right in sign). RPBE met it. Trends between faces are barely tested. No measured case had a halogen, a precursor or a large ligand, or was on Mo or a silicide.", "In all 26 whole reactions that were checked against tabulated enthalpies (of metal halides, carbonyls and RuO₄), all four methods put the way from the gaseous precursor to the film too far uphill, by a mean 1.6 to 1.9 eV a molecule (47% to 57% of the mean size). Their spread doesn't show this error, and how it's shared among the steps is unknown.", "That check is of clean faces. Among spectators only two values were checked, water's binding among O on Ru and CO's barrier to burning among O on Rh (with 0.44 of a layer, against the measured 0.5), and the mean absolute error was 0.18 eV (20% of the mean size) in rev-vdW-DF2, 0.33 (37%) in r²SCAN+rVV10, 0.18 (21%) in optB88-vdW and 0.27 (30%) in RPBE. These are too few for a pass.", "A lower arrangement may exist. A fragment that is no step's reactant has seldom had such a start.", "Of 161 random states and tops on covered faces, a search twice as long from another seed found one lower by over 0.1 eV for 29 (18%), by 1.12 eV at most, and only a higher one for 25. It found one for 1 of the 2 that had none.", "In 14 random cases with no spin in the narrower cells, VASP's r²SCAN+rVV10 gave the saddles' heights over their two ends within 0.008 eV of this program's on average (1.0% of their mean size), and 0.04 eV at worst."], "outcome": "The top is a saddle that was converged on DFT's forces, with a negative curvature along its mode. DFT relaxations from its two sides gave the structures before and after it. Those could stop at 0.05 eV/Å, so either may be a shelf and no true minimum.", "top_above_the_reactants_eV": {"covered": {"rev-vdW-DF2": 1.15, "r²SCAN+rVV10": 1.21, "optB88-vdW": 1.17, "RPBE": 1.12, "range": "0.09 eV, 8% of their mean size (0.06 eV without RPBE)"}, "clean": {"rev-vdW-DF2": 1.18, "r²SCAN+rVV10": 1.27, "optB88-vdW": 1.12, "RPBE": 1.14}}, "rise_of_the_top_from_the_clean_face_eV": {"rev-vdW-DF2": 0.41, "r²SCAN+rVV10": 0.43, "optB88-vdW": 0.39, "RPBE": 0.44, "range": "0.05 eV, 12% of their mean size (0.04 eV without RPBE)", "signs": "agree"}, "rates": {"about": "By transition-state theory, at kT/h over the highest in free energy of the top and the two sides, with no tunnelling, diffusion or count of equivalent paths. Where two fragments meet, a constant is per site, and is to be multiplied by both coverages. The adsorbate's atoms vibrate harmonically on a rigid slab, with imaginary modes and those under 50 cm⁻¹ raised to that, which understates the entropy of what is loosely bound. They leave out the layer's own vibrations and the entropy of its arrangements. The products apart have no energy here, so no rise to them is counted.", "°C": [200, 300, 400], "forward": {"rev-vdW-DF2_zero_point_change_to_the_top_eV": -0.05, "rev-vdW-DF2_prefactor_over_the_top_at_300_°C_per_s": "1.1e+13", "log10_rate_constant_per_s": {"rev-vdW-DF2": [1.2, 3.3, 4.8], "r²SCAN+rVV10": [0.6, 2.8, 4.4], "optB88-vdW": [1.1, 3.2, 4.7], "RPBE": [1.6, 3.6, 5.1], "range": [1.0, 0.8, 0.7], "range_without_RPBE": [0.6, 0.5, 0.4]}}}, "in_rev-vdW-DF2": {"apart": {"Ru(C2H5)Cp(CO)2*": "Ru to 3 Ru; C to 3 Ru; O to 1 Ru; C to 1 Ru", "H*": "H to 3 Ru"}, "along_the_path": {"before": {"eV_against_the_top_on_the_structures_mesh": -0.08, "parting_Ru1–C2_Å": 2.22, "forming_C2–H23_Å": 2.03, "bonded": "Ru to 2 Ru; C to 3 Ru; O to 1 Ru (×2); C to 1 Ru; H to 1 Ru"}, "top": {"eV_against_the_top_on_the_structures_mesh": 0.0, "parting_Ru1–C2_Å": 2.3, "forming_C2–H23_Å": 1.61, "bonded": "Ru to 3 Ru; C to 3 Ru; O to 1 Ru; C to 1 Ru; H to 1 Ru"}, "after": {"eV_against_the_top_on_the_structures_mesh": -1.85, "parting_Ru1–C2_Å": 4.43, "forming_C2–H23_Å": 1.1, "bonded": "Ru to 3 Ru; C to 3 Ru; O to 1 Ru; C to 1 Ru"}}, "at_the_top": {"bonds_to_the_slab_Å": {"Ru1–Ru(s)": [2.77, 3.01, 3.07], "C19–Ru(s)": [2.07, 2.09, 2.2], "O20–Ru(s)": [2.2], "C21–Ru(s)": [1.94], "H23–Ru(s)": [1.93]}, "own_bonds_Å": {"Ru1–C2": 2.3, "C2–C5": 1.51, "Ru1–C9": 2.21, "Ru1–C11": 2.25, "C9–C11": 1.43, "Ru1–C13": 2.33, "C11–C13": 1.43, "Ru1–C15": 2.36, "C13–C15": 1.43, "Ru1–C17": 2.29, "C9–C17": 1.44, "C15–C17": 1.41, "Ru1–C19": 2.18, "C19–O20": 1.26, "Ru1–C21": 2.06, "C21–O22": 1.22, "Ru1–H23": 1.76}, "bader_charge_e": -0.64, "bader_charges_e": {"Ru1": 0.68, "C2": -0.13, "C5": 0.03, "C9": -0.1, "C11": -0.09, "C13": -0.1, "C15": -0.07, "C17": -0.08, "C19": 0.33, "O20": -1.05, "C21": 0.61, "O22": -1.11}, "work_function_eV": {"the_layer_alone": 5.28, "with_it": 4.29}, "wavenumbers_cm-1": "550i 40 44 60 64 101 109 125 132 154 181 188 217 235 250 295 308 325 334 339 363 397 403 411 439 557 562 577 669 733 796 813 815 831 835 902 908 936 965 989 1004 1027 1045 1051 1109 1153 1192 1248 1333 1342 1345 1352 1358 1403 1416 1421 1431 1450 1580 2903 2936 2957 3001 3022 3115 3131 3142 3151 3163", "to_the_nearest_spectators_Å": ["H4–H(l) 2.42", "O20–H(l) 2.49", "O22–H(l) 2.71"], "structure_Å": "Ru1 0.00 0.00 2.51; C2 -1.09 -1.87 3.29; H3 -1.48 -1.37 4.18; H4 -1.98 -2.16 2.70; C5 -0.22 -3.07 3.61; H6 0.11 -3.58 2.69; H7 -0.79 -3.79 4.21; H8 0.69 -2.79 4.17; C9 -0.50 0.97 4.43; H10 -1.50 0.86 4.84; C11 -0.07 2.00 3.54; H12 -0.69 2.80 3.14; C13 1.31 1.78 3.25; H14 1.93 2.40 2.61; C15 1.74 0.62 3.98; H16 2.73 0.18 3.93; C17 0.63 0.12 4.70; H18 0.64 -0.76 5.34; C19 1.66 -0.88 1.40; O20 2.56 -1.44 2.08; C21 -1.85 0.52 1.78; O22 -2.92 0.72 2.32; H23 -0.52 -1.53 1.81; Ru(s) 0.29 -1.75 0.08; Ru(s) -1.03 0.64 0.02; Ru(s) 1.69 0.67 0.03; Ru(s) 3.08 -1.75 -0.04; H(l) -3.72 -2.48 1.05; H(l) 4.52 -2.57 1.02; H(l) -5.12 -0.18 1.02"}}, "notes": ["Some of the clean face's values are from a cell of another width."], "run_times": ["a search for a fragment's layers with the learned potential PET-MAD (138 atoms): 2,236 s on 16 vCPUs (AMD EPYC).", "anneals by molecular dynamics, and relaxations with a learned potential, and not DFT (116 atoms): 110 s on one shared H100.", "relaxations with a learned potential, and not DFT (116 atoms): 1 s on one shared H100.", "rev-vdW-DF2 relaxation of a slab in our DFT code, 5 runs (116 atoms): 65 to 102 s each on 16 vCPUs (AMD EPYC).", "rev-vdW-DF2 single point on a slab in our DFT code, with a search for lower electronic states, 4 runs (116 to 139 atoms): 39 to 3,342 s each on 16 vCPUs (AMD EPYC, Intel Xeon).", "a search for a fragment's poses with the learned potential PET-MAD (122 atoms): 853 s on 16 vCPUs (AMD EPYC).", "a search for a step's saddles with the learned potential PET-MAD, 2 runs (123 to 139 atoms): 2,692 to 2,976 s each on 16 vCPUs (AMD EPYC, Intel Xeon).", "a search for a fragment's poses among spectators with the learned potential PET-MAD (138 atoms): 1,581 s on 16 vCPUs (AMD EPYC).", "rev-vdW-DF2 search for a saddle and its ends in our DFT code, with the learned potential PET-MAD choosing the steps (139 atoms): 4,956 s on 16 vCPUs (Intel Xeon).", "r²SCAN+rVV10 single point on a slab in our DFT code, with a search for lower electronic states, 2 runs (116 to 139 atoms): 365 to 1,220 s each on 16 vCPUs (AMD EPYC, Intel Xeon).", "optB88-vdW single point on a slab in our DFT code, with a search for lower electronic states, 2 runs (116 to 139 atoms): 90 to 153 s each on 16 vCPUs (AMD EPYC).", "RPBE single point on a slab in our DFT code, with a search for lower electronic states, 2 runs (116 to 139 atoms): 61 to 200 s each on 16 vCPUs (AMD EPYC, Intel Xeon).", "rev-vdW-DF2 force constants of an adsorbate by finite differences in our DFT code, 4 runs (139 atoms): 1,014 to 1,540 s each on 16 vCPUs (AMD EPYC)."]}